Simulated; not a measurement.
{"formula": "TaNbAu", "space_group": "P2_1/m", "property": "optical response and colour of a metal", "method": {"name": "r²SCAN", "program": "dft", "known_error": "In our tests on 21 metals, its reflectance near 633 nm missed the measured one by 4 percentage points in the median, but by 19 to 28 in copper, TiN and AuAl₂, and in an earlier test by 38 in VN."}, "notes": ["The spectrum is that of independent particles, without local fields or spin–orbit coupling. The free electrons' damping isn't calculated, but taken as 0.1 eV. The transitions between bands are smeared by 0.1 eV, and their lifetimes, which would smooth peaks and dips, are left out.", "A reflectance is a flat surface's at normal incidence, and the colour is that of its mirror reflection in daylight. They and ε are means over polarisations. The film is free-standing and has that mean ε, and the sunlight is AM1.5G. The sphere is far smaller than the wavelength, and a value for a range is a mean over photon energy.", "r²SCAN puts the filled d bands of Au too high, so any transitions from them begin too low, in a true metal by some tenths of an eV.", "The lowest plasmon is taken as the first energy at which ε₁ rises through zero with an ε₂ under 2, or under 5 if that zero is sharp. The strongest peak of energy loss can lie far higher. Over 8 eV ε₁ often grazes zero, so the plasmon can be many eV wide, and another zero could have counted. Its energy hasn't been tested against measurement."], "values": {"unscreened_plasma_energy_of_free_electrons_eV": 3.87, "least_unscreened_plasma_energy_over_polarisations_eV": 3.0, "polarisation_of_plasmon_and_onset": "in the direction in which the crystal conducts best", "lowest_plasmon_eV": 15.76, "interband_onset_eV": null, "reflectance_percent": {"450 nm": 54, "550 nm": 56, "633 nm": 60, "650 nm": 61}, "permittivity_at_633_nm": {"ε1": -4.2, "ε2": 24}, "interband_ε2": {"0.5 eV": 110, "0.75 eV": 68, "1 eV": 52, "1.25 eV": 45, "1.5 eV": 33, "2 eV": 23, "3 eV": 16, "5 eV": 12}, "plasmonic_quality_−ε1/ε2_at_633_nm": 0.18, "colour_CIELAB": {"L*": 80, "a*": 1, "b*": 3, "C*": 3}, "sunlight_absorbed_by_an_opaque_piece_percent": 37, "daylight_through_a_10_nm_film_percent": 20, "width_of_hyperbolic_range_eV": 0.0, "absorption_of_a_small_sphere_in_water_um2_per_um3": {"400 to 700 nm": 13, "700 to 1350 nm": 3.7}, "mean_interband_ε2_from_800_to_2500_nm": 57}, "structure": {"cell": {"a": 2.803, "b": 4.763, "c": 7.949, "beta": 94.43}, "sites": [["Ta", "2e", 0.1901, 0.25, 0.0682], ["Nb", "2e", 0.5069, 0.25, 0.735], ["Au", "2e", 0.9312, 0.25, 0.4015]], "relaxed_in": "r²SCAN", "starting_structure": "a calculated one from the Alexandria database"}, "ground_state": {"method": "r²SCAN", "program": "dft", "energy_above_hull_meV_per_atom": 29, "magnetic_order": "none"}, "notes_on_the_results": {"notes": ["The free electrons' plasma energy is 3.87 eV (4.7 at 4° from a, 3.7 along b and 3.0 nearly perpendicular to the ab plane). The plasmon is given for light polarised in the direction in which the crystal conducts best. With the transitions between bands, the lowest plasmon lies at 15.76 eV, where that polarisation's ε₁ rises through zero and ε₂, with the free electrons' part, is 1.4.", "For light polarised in the direction in which the crystal conducts best, the ε₂ of the transitions between bands is already over 1 at 0.3 eV, the lowest energy that is looked at, so no onset is given. A clear window, in which it stays under 1 just above the plasmon, is looked for only where the plasmon lies under 5 eV.", "At 633 nm, by axis, ε is −8.0 + 26i at 17° from a, −6.0 + 23i along b and 1.3 + 21i at 13° from c. Depending on the polarisation, the reflectance runs from 54 to 64%, a contrast of 10 points.", "The absorption of a small sphere of it in water has no strong, clear peak between 0.5 and 5 eV, but rises to 47 μm² per μm³ by 5 eV. The sphere's plasmon needs ε₁ near −3.5 and a small ε₂.", "From 2.78 eV to 4.19 eV, ε₁ is negative for one polarisation and positive for another, and that is the widest of several such stretches. But to count as hyperbolic it has to be larger in size than ε₂ in both, and no such range is 0.05 eV wide. Within that stretch it comes nearest at 2.91 eV, where ε is −3.2 + 18i at 15° from a and 2.4 + 14i at 20° from c."]}, "run_times": {"this_property": ["r²SCAN single point with independent-particle optics (6 atoms, 528 k-points, 264-point k-mesh for the optics, 98 bands, k·p interpolation between the k-points): 56 s on 4 vCPUs (AMD EPYC)."]}}